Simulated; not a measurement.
{"what": "The passage of one Al atom through monolayer h-BN with no defect, at 6% biaxial tension.", "series": ["Metals through monolayer h-BN with no defect, at 6% biaxial tension (the metal changes)", "Al through monolayer h-BN with no defect, under biaxial tension (the strain changes)"], "method": "Plane-wave PAW DFT in our DFT code, with a smooth cutoff about 510 eV, Gaussian smearing of 0.01 eV, a dipole correction and a search for lower electronic states at each minimum and top. Structures, and every value that names no other method, are from r²SCAN+rVV10 on Γ alone, at its own lattice constant. The values of HSE06+rVV10, rev-vdW-DF2, RPBE are single points at those structures, and not their own minima or saddles. HSE06's rVV10 has our DFT code's own fitted damping. RPBE has no dispersion. The periodic cell is neutral, with one guest, and the sheet free-standing, with no substrate, metal film or field. Energies are static, with no zero-point or thermal terms, and with collinear spin and no spin–orbit coupling.", "search": "The learned potential PET-MAD-S 1.6 proposed the structures: it dropped the atom on up to ten spots of each face (or of one, where they're alike) and put it at 16 random places in the sheet, all within 2.3 Å of the cell's middle, and relaxed 1 way through, of which 1 had its minima relaxed in DFT. The minima and tops given here were then relaxed in r²SCAN+rVV10, with every atom free and the cell fixed, the tops by a climbing elastic band. The atom was also dropped on any of the usual sites that those lacked in r²SCAN+rVV10 itself. The path is the lowest over all those hops, which may be joined through copies by symmetry. Hops that looked far lower than the highest weren't climbed. No path was tried on which the atom stays behind in place of one of the sheet's, so a lower route may exist.", "lab_check": "The barriers are unchecked, as we found no measured one for a metal's passage through a known opening. Against related measurements, mostly on supported sheets or bulk crystals, r²SCAN+rVV10 missed two of our marks. Taking a top under the free atom's energy plus 0.3 eV as passable, it gave 4 of 5 reported outcomes (3 of them inferred with DFT's help), but not the only one that was blocked, Au at bilayer silica. For K on graphene it gave a binding 46% (0.46 eV) stronger, and a height just over 7% lower, than those on graphite, against marks of 25% and 7%. It met our marks on 6 bond lengths in graphene's holes (1.2% off on average; 4 are EXAFS fits of N-doped carbon powders) and on adatoms' sites and magnetism (5 of 6 right, but not Co's site).", "known_errors": "The search can miss a lower path or minimum. A second one, with other random starts and twice the effort, moved 5 of 58 random cases' barriers by over 0.1 eV: one down by 0.4 eV (53%), and four up by 8 to 14%. Another learned potential led DFT to a barrier over 0.1 eV lower in 2 of 27 (by 4 to 5%), and to such a deeper minimum in 1 of 28 (by 7% of its binding). Cells about twice as large moved 10 barriers by 0.05 eV on average (1.5% of their mean, but 45% of the smallest), and their binding energies by up to 7%, though the cases that depend most on the k-mesh weren't among them. In 4 cases VASP, on the same structures, differed by up to 0.02 eV in the barrier (at most 8%) and up to 0.13 eV in the binding energy (29% of that one).", "definitions": "A minimum counts if the guest has pulled none of the sheet's atoms from its place, or else only where no other was found. A landing is the lowest such one that an atom dropped from that side relaxed into, which can lie within the sheet, or at which the proposed paths stopped at over 0.5 Å from the middle on that side, if the way from there has the same top. A barrier is the path's top over that landing, so it leaves out the energy to get away again afterwards. The binding energy is the free atom's and the empty sheet's, less that of the deepest minimum that counts, which needn't lie on the path. A height is over the sheet's middle plane, as that lies about the atom. The solid metal is fcc Al.", "empty_sheet": {"cell": "B36N36", "unstrained_lattice_constant_A": 2.499, "faces_are_alike": true, "widest_straight_channel_radius_to_the_nuclei_A": 1.53, "buckling_A": 0.0, "cell_moment_muB": {"r²SCAN+rVV10": 0.0, "HSE06+rVV10": 0.0, "rev-vdW-DF2": 0.0, "RPBE": 0.0}, "highest_filled_and_lowest_empty_level_from_the_upper_vacuum_eV": {"r²SCAN+rVV10": [-6.24, -1.36], "HSE06+rVV10": [-6.78, -1.17]}}, "free_atom_moment_muB": {"r²SCAN+rVV10": 1.0, "HSE06+rVV10": 1.0, "rev-vdW-DF2": 1.0, "RPBE": 1.0}, "energies": {"barrier_from_above_eV": {"r²SCAN+rVV10": 2.54, "HSE06+rVV10": 2.76, "rev-vdW-DF2": 2.84, "RPBE": 2.94}, "binding_energy_eV": {"r²SCAN+rVV10": 0.51, "HSE06+rVV10": 0.5, "rev-vdW-DF2": 0.49, "RPBE": 0.08}, "top_over_the_free_atom_eV": {"r²SCAN+rVV10": 2.03, "HSE06+rVV10": 2.26, "rev-vdW-DF2": 2.36, "RPBE": 2.85}, "deepest_minimum_over_the_solid_metal_eV": {"r²SCAN+rVV10": 3.22}, "top_over_the_solid_metal_eV": {"r²SCAN+rVV10": 5.77}}, "agreement": {"barrier_from_above": "The 4 functionals span 0.40 eV (16% of r²SCAN+rVV10's value), and agree on the sign.", "binding_energy": "The 4 functionals span 0.43 eV (84% of r²SCAN+rVV10's value), and agree on the sign.", "top_over_the_free_atom": "The 4 functionals span 0.82 eV (40% of r²SCAN+rVV10's value), and agree on the sign."}, "rates": {"about": "log₁₀ of the passages a second of an atom at the upper landing, by Arrhenius's law with an assumed, and not calculated, attempt frequency of 10¹³ per second. It leaves out getting away on the far side, and the atom's leaving by easier ways.", "at_100_C": {"r²SCAN+rVV10": -21.3, "HSE06+rVV10": -24.3, "rev-vdW-DF2": -25.4, "RPBE": -26.7, "spread_in_decades": 5.4}, "at_400_C": {"r²SCAN+rVV10": -6.0, "HSE06+rVV10": -7.7, "rev-vdW-DF2": -8.3, "RPBE": -9.0, "spread_in_decades": 3.0}}, "landing_from_above": {"height_A": 2.24, "nearest_neighbours_A": {"N": [2.27], "B": [2.43]}, "guest_hirshfeld_moment_muB": 0.45, "guest_bader_charge_e": 0.51, "largest_move_of_a_sheet_atom_A": 0.17, "cell_moment_muB": {"r²SCAN+rVV10": 1.0, "HSE06+rVV10": 1.0, "rev-vdW-DF2": 1.0, "RPBE": 1.0}, "highest_filled_and_lowest_empty_level_from_the_upper_vacuum_eV": {"r²SCAN+rVV10": [-3.63, -2.57], "HSE06+rVV10": [-3.84, -2.37]}}, "top_of_the_path": {"height_A": 1.35, "nearest_neighbours_A": {"N": [1.89, 1.96, 2.02]}, "guest_hirshfeld_moment_muB": 0.66, "guest_bader_charge_e": 1.62, "sheet_bonds_opened": ["B–N from 1.53 to 2.67 Å"], "largest_move_of_a_sheet_atom_A": 1.24, "cell_moment_muB": {"r²SCAN+rVV10": 1.0, "HSE06+rVV10": 1.0, "rev-vdW-DF2": 1.0, "RPBE": 1.0}, "highest_filled_and_lowest_empty_level_from_the_upper_vacuum_eV": {"r²SCAN+rVV10": [-4.12, -2.47], "HSE06+rVV10": [-4.45, -2.46]}, "energy_of_bending_the_sheet_alone_eV": 8.37}, "path": {"about": "From above to below, in r²SCAN+rVV10. Energies count from the landing from above, and the images' include the smearing's entropy.", "steps": [{"minimum_eV": 0.0, "height_A": 2.24, "nearest_neighbours_A": {"N": [2.27], "B": [2.43]}}, {"hop": "climbed", "top_eV": 2.54, "images_height_A": [2.24, 2.32, 2.25, 2.23, 1.87, 1.35, 1.07, 0.35, -0.35], "images_eV": [0.0, 0.12, 0.01, 0.25, 1.22, 2.54, 1.98, 2.06, 1.37], "images_cell_moment_muB": [1.0, 1.0, 1.0, 1.0, 1.0, 1.0, 1.0, 1.0, 1.0], "its_dips_relaxed": [{"minimum_eV": 0.0, "height_A": 2.24, "nearest_neighbours_A": {"N": [2.27], "B": [2.43]}}, {"minimum_eV": 1.94, "height_A": 0.98, "nearest_neighbours_A": {"N": [1.85, 1.85, 2.05]}}]}, {"minimum_eV": 1.37, "height_A": -0.35, "nearest_neighbours_A": {"N": [1.8, 1.8, 1.92], "B": [2.08]}}, {"hop": "climbed", "top_eV": 2.46, "images_height_A": [-0.35, -0.75, -1.17, -1.45, -2.11, -2.24, -2.31, -2.24], "images_eV": [1.37, 1.83, 2.35, 2.46, 0.23, 0.02, 0.12, 0.0], "images_cell_moment_muB": [1.0, 1.0, 1.0, 1.0, 1.0, 1.0, 1.0, 1.0], "its_dips_relaxed": [{"minimum_eV": 0.0, "height_A": -2.24, "nearest_neighbours_A": {"N": [2.27], "B": [2.43]}}]}, {"minimum_eV": 0.0, "height_A": -2.24, "nearest_neighbours_A": {"N": [2.27], "B": [2.43]}}]}, "structures": {"about": "Cartesian positions in Å, from r²SCAN+rVV10, of the guest and of 24 of the sheet's atoms about its way.", "cell": [[15.896, 0.0, 0.0], [-7.948, 13.767, 0.0], [0.0, 0.0, 14.0]], "empty": ["B 0.00 1.53 0.00", "N 1.32 0.76 0.00", "B -1.32 3.82 0.00", "N 0.00 3.06 0.00", "B 2.65 -3.06 0.00", "B 1.32 -0.76 0.00", "N 2.65 -1.53 0.00", "B 2.65 1.53 0.00", "N 3.97 0.76 0.00", "B 1.32 3.82 0.00", "N 2.65 3.06 0.00", "B 3.97 -0.76 0.00", "N -3.97 0.76 0.00", "B -2.65 -3.06 0.00", "N -1.32 -3.82 0.00", "B -3.97 -0.76 0.00", "N -2.65 -1.53 0.00", "B -2.65 1.53 0.00", "N -1.32 0.76 0.00", "N -2.65 3.06 0.00", "B 0.00 -3.06 0.00", "N 1.32 -3.82 0.00", "B -1.32 -0.76 0.00", "N 0.00 -1.53 0.00"], "landing_from_above": ["Al -1.30 0.37 2.30", "B 0.02 1.56 0.01", "N 1.32 0.77 0.02", "B -1.32 3.84 -0.01", "N 0.00 3.07 -0.01", "B 2.65 -3.07 -0.01", "B 1.33 -0.78 0.00", "N 2.66 -1.53 -0.01", "B 2.65 1.53 0.01", "N 3.97 0.77 0.00", "B 1.33 3.83 -0.01", "N 2.65 3.06 0.00", "B 3.98 -0.77 0.00", "N -3.97 0.77 0.02", "B -2.66 -3.07 0.00", "N -1.32 -3.83 0.00", "B -3.98 -0.78 0.00", "N -2.67 -1.55 0.01", "B -2.67 1.56 0.01", "N -1.32 0.79 0.07", "N -2.65 3.07 -0.01", "B 0.01 -3.07 0.00", "N 1.33 -3.83 -0.01", "B -1.33 -0.80 0.17", "N 0.03 -1.55 0.01"], "top_of_the_path": ["Al -1.30 -0.70 1.13", "B -0.01 1.63 0.10", "N 1.31 0.78 0.04", "B -1.32 3.88 0.02", "N 0.02 3.13 0.03", "B 2.66 -3.06 0.00", "B 1.34 -0.77 -0.01", "N 2.66 -1.53 -0.01", "B 2.64 1.54 0.02", "N 3.97 0.77 0.01", "B 1.33 3.86 0.01", "N 2.65 3.07 0.02", "B 3.98 -0.76 0.00", "N -3.96 0.78 0.03", "B -2.67 -3.15 0.01", "N -1.32 -3.87 0.03", "B -4.00 -0.75 -0.03", "N -2.66 -1.60 -0.06", "B -2.63 1.63 0.10", "N -1.32 0.98 0.27", "N -2.66 3.14 0.02", "B 0.03 -3.13 0.02", "N 1.34 -3.86 0.01", "B -1.47 -1.30 -1.11", "N 0.03 -1.61 0.00"]}, "run_times": ["relaxation with r²SCAN+rVV10 in our DFT code (2 atoms): 4 s on 8 vCPUs (AMD EPYC).", "starting structures, relaxed by the learned potential PET-MAD-S 1.6 (72 atoms): 60 s on 4 vCPUs (AMD EPYC).", "r²SCAN+rVV10 relaxations in our DFT code, with searches for lower electronic states, 12 runs (72 to 73 atoms): 34 to 254 s each on 16 vCPUs (AMD EPYC, Intel Xeon).", "a search for resting places and paths, by the learned potential PET-MAD-S 1.6 (73 atoms): 348 s on 8 vCPUs (AMD EPYC).", "r²SCAN+rVV10 climbing elastic band in our DFT code, with a search for lower electronic states at its top, 2 runs (73 atoms): 800 to 995 s each on 16 vCPUs (AMD EPYC).", "single points in our DFT code, with searches for lower electronic states, by r²SCAN+rVV10, rev-vdW-DF2, RPBE, 4 runs (1 to 73 atoms): 72 to 500 s each on 16 vCPUs (AMD EPYC).", "HSE06+rVV10 single point in our DFT code, started from r²SCAN+rVV10's, with searches for lower electronic states, 4 runs (1 to 73 atoms): 17 to 45 s each on one H200.", "single points in our DFT code, with searches for lower electronic states, by r²SCAN+rVV10 (72 atoms): 56 s on 16 vCPUs (AMD EPYC).", "r²SCAN+rVV10 relaxation of the solid metal in our DFT code (1 atoms): 8 s on 8 vCPUs (AMD EPYC)."]}